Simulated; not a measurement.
{"formula": "NaSr2AcO4", "space_group": "P2/m", "property": "Bader charges", "method": {"name": "r²SCAN, with Bader's analysis of the density", "program": "our DFT code", "known_error": "In our tests on over 100 crystals, our DFT code's and VASP's mean charges of an element differed by 0.01 e in the median, and by about 0.3 e at most, in perchlorates, where our DFT code's match a calculation with all the electrons."}, "notes": ["A Bader charge is not an oxidation state: in a salt it's usually smaller, and in an alloy it also counts how the atoms share the space.", "Our own script averages the atoms' charges, and gives any maximum of the density on a bond between two like atoms of a non-metal or metalloid to those atoms.", "The values leave out spin–orbit coupling.", "The remaining notes are on the crystal's structure and ground state.", "The gap in r²SCAN is typically 20 to 30% too narrow, by our tests."], "values": {"mean_charges_e": {"Na": 0.86, "Sr": 1.54, "Ac": 2.14, "O": -1.52}, "mean_basin_volumes_Å3": {"Na": 9.2, "Sr": 17.0, "Ac": 22.3, "O": 18.1}}, "structure": {"cell": {"a": 6.176, "b": 3.72, "c": 6.313, "beta": 107.98}, "sites": [["Na", "1a", 0, 0, 0], ["Sr", "1f", 0, 0.5, 0.5], ["Sr", "1g", 0.5, 0, 0.5], ["Ac", "1e", 0.5, 0.5, 0], ["O", "2m", 0.2565, 0, 0.7553], ["O", "2n", 0.2697, 0.5, 0.2616]], "relaxed_in": "r²SCAN", "starting_structure": "a calculated one from the Alexandria database"}, "ground_state": {"method": "r²SCAN", "program": "our DFT code", "energy_above_hull_meV_per_atom": 49, "magnetic_order": "none"}, "run_times": {"this_property": ["Our DFT code, r²SCAN single point with Bader charges (8 atoms, 250 k-points): 25 s on 4 vCPUs (Intel Xeon)."]}}